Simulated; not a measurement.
{"formula": "ZrW2O8", "space_group": "P-3m1", "property": "effective masses", "method": {"name": "r²SCAN+rVV10 without spin–orbit coupling or phonons, as the bare bands' conductivity masses, averaged over each edge's carriers at 300 K", "program": "The DFT code and BoltzTraP2 26.3.1", "known_error": "We have no test on bands as narrow as its holes', whose masses depend strongly on the functional, and whose real carriers often hop as small polarons, while in our tests the electrons' masses of 12 semiconductors were 8% off HSE06's."}, "notes": ["A carrier's mass is the harmonic mean over directions.", "The distance to the next band is the least at one k-point, among the states within 0.1 eV of the edge.", "Spin–orbit coupling on its heavy atoms can change the masses markedly.", "Coordinates of k are in the reciprocal axes of the conventional cell.", "The remaining notes are on the crystal's structure and ground state.", "In a wide-gap oxide of Ti, V, Nb, Ta, Mo or W, the gap in r²SCAN+rVV10 is typically 0 to 15% below the measured edge of absorption, by our tests."], "caution": "Some of these results are doubtful; see the notes after them.", "values": {"electron_mass_mₑ": 0.91, "electron_masses_by_direction_mₑ": {"in the ab plane": 0.65, "along c": 5.1}, "electron_density_of_states_mass_mₑ": 1.9, "effective_density_of_conduction_states_at_300_K_per_cm3": 6.6e+19, "conduction_bottom_at": "Γ", "distance_to_the_next_conduction_band_eV": 0.0, "hole_mass_mₑ": 3.9, "hole_masses_by_direction_mₑ": {"in the ab plane": 3.4, "along c": 5.1}, "hole_density_of_states_mass_mₑ": 12, "effective_density_of_valence_states_at_300_K_per_cm3": 1.1e+21, "valence_top_at": "near k = (0, 0.29, 0.14)", "distance_to_the_next_valence_band_eV": 0.0}, "structure": {"cell": {"a": 5.955, "c": 5.417}, "sites": [["Zr", "1a", 0, 0, 0], ["W", "2d", "1/3", "2/3", 0.3132], ["O", "2d", "1/3", "2/3", 0.631], ["O", "6i", 0.1675, 0.8325, 0.2133]], "relaxed_in": "r²SCAN+rVV10", "starting_structure": "a calculated one from the Alexandria database"}, "ground_state": {"method": "r²SCAN+rVV10", "program": "dft", "energy_above_hull_meV_per_atom": 82, "magnetic_order": "none"}, "notes_on_the_results": {"notes": ["Two bands meet at the conduction bottom.", "With spin–orbit coupling the valence top is at Γ, so the holes' masses may differ from these.", "The remaining notes are on the crystal's structure and ground state.", "The crystal's relaxation moved far from the starting structure.", "Another structure of this formula, one built by analogy with a form of ZrMo₂O₈, in space group C2/m, lies 20 meV per atom below the crystal."]}, "run_times": {"this_property": ["r²SCAN+rVV10 single point with band energies, 2 runs (11 atoms, 80 k-points): 5 s (bands at 1 k-point) and 8 s (bands at 51 k-points) on 4 vCPUs (AMD EPYC).", "r²SCAN+rVV10 single point with band energies, 4 runs (11 atoms, 80 k-points): from 5 s (bands at 113 k-points) to 10 s (bands at 320 k-points) on 16 vCPUs (AMD EPYC), summing to 32 s.", "BoltzTraP2, band interpolation and Boltzmann transport (11 atoms, 7 bands, 407 irreducible k-points): 7 s on 4 vCPUs (Intel Xeon).", "Together these used 9.9 vCPU-minutes."]}}